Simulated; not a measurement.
{"formula": "YbPdAs", "space_group": "P-62m", "property": "electric field gradients and quadrupole couplings", "method": {"name": "r²SCAN", "program": "dft", "known_error": "In our tests on 74 crystals, none a known magnet or with a U, 83 quadrupole couplings lay typically 10% from the measured ones, but small ones can be far off, and in four salts with nearly degenerate d orbitals Fe's Mössbauer splittings were mostly 1.6 to 3 times too large."}, "notes": ["The gradients are for atoms at rest. Vzz is the tensor's principal value of largest size. A coupling is the size of eQVzz/h, for the isotope's tabulated quadrupole moment Q (Stone, IAEA, INDC(NDS)-0833, 2021). A site's number counts its element's sites in the structure's order.", "Spin–orbit coupling is left out, which can move the gradients at and beside Yb. In our tests it moved some heavy elements' by next to nothing, and Bi's in Bi₂Se₃ by over half.", "The gradients are those of the magnetic state, whose order, uneven filling of the orbitals or slight distortion can give a site a gradient or an asymmetry that the structure's symmetry forbids. Where it makes a site's atoms differ, the largest is given. An NQR line leaves out the hyperfine field of that order, which would split it.", "The remaining notes are on the crystal's structure and ground state.", "r²SCAN binds trivalent Yb too weakly, by about 0.6 eV for each Yb atom beyond its usual error, and divalent YbCl₂ by 0.4, in our tests against measurement. It also puts Yb's filled 4f levels too high, which narrows the gap of a compound of divalent Yb or closes it."], "caution": "The crystal's structure or ground state is in some doubt; see the notes after the results.", "values": {"sites": {"Yb": {"Vzz_1e21_V_per_m2": null}, "Pd": {"Vzz_1e21_V_per_m2": null}, "As1": {"Vzz_1e21_V_per_m2": 10.2, "asymmetry": 0.0, "Vzz_axis": "along c", "isotope": "75As", "quadrupole_coupling_size_MHz": 76.7, "highest_NQR_line_MHz": 38.3}, "As2": {"Vzz_1e21_V_per_m2": -13.4, "asymmetry": 0.0, "Vzz_axis": "along c", "isotope": "75As", "quadrupole_coupling_size_MHz": 101, "highest_NQR_line_MHz": 50.5}}}, "structure": {"cell": {"a": 6.983, "c": 4.053}, "sites": [["Yb", "3f", 0.413, 0, 0], ["Pd", "3g", 0.7515, 0, 0.5], ["As", "1a", 0, 0, 0], ["As", "2d", "1/3", "2/3", 0.5]], "relaxed_in": "r²SCAN", "starting_structure": "a calculated one from the Materials Project"}, "ground_state": {"method": "r²SCAN", "program": "dft", "energy_above_hull_meV_per_atom": 0, "magnetic_order": "ferromagnetic", "kind_of_order_is_decided_in_this_method": false}, "notes_on_the_results": {"notes": ["In 10²¹ V/m², Vzz comes out as −3.36 (asymmetry 0.06) at Yb. That isn't given as a value, since the f shell may be partly filled, and this calculation can't be relied on for which of its orbitals are filled.", "In 10²¹ V/m², Vzz comes out as +2.95 (asymmetry 0.73) at Pd. That isn't given as a value, since it's what is left of large parts that cancel, on which our codes have disagreed.", "By Löwdin's projections, As1's p orbital along the axis of Vzz holds 1.14 electrons, and the two across it 1.26 each on average; As2's p orbital along the axis of Vzz holds 1.35 electrons, and the two across it 1.21 each on average. These counts move charge from anions to cations, so they compare only between sites with like neighbours, and to about 0.03 electron. In our tests an imbalance of under 0.2 electron followed the gradient poorly.", "The remaining notes are on the crystal's structure and ground state.", "The magnetic order is undecided, since the lowest states are too close to rank with confidence. DFT often gives a metal weak moments that the real one lacks, so this one's may not be real.", "Spin–orbit coupling takes the ground state's density of states at the Fermi level from 1.82 to 2.30 per eV per atom. So large a change may come from a sharp peak, and is then unreliable."]}, "run_times": {"this_property": ["r²SCAN single point with electric field gradients (9 atoms, 2,880 k-points, spin-polarised): 3.4 min on 32 vCPUs (AMD EPYC).", "r²SCAN single point with electric field gradients (9 atoms, 1,296 k-points, spin-polarised): 2.8 min on 16 vCPUs (AMD EPYC).", "r²SCAN single point (9 atoms, 576 k-points, spin-polarised): 5.0 min on 4 vCPUs (AMD EPYC).", "Together these used 2.9 vCPU-hours."]}}